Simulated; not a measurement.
{"series": "Ions by the loss of X from Ru(O)X3, in the gas", "what_changes": "the ligand X", "about": "These values are gathered from the members' own records, and the series may have further members that aren't given here. A pair of members is compared in the methods that have both. The methods disagree on it if two put it in opposite orders, each by more than any stated margin, and it's otherwise too close to tell if one is within that margin. Signs are counted likewise. A percentage is null where the mean size is within the margin. Agreement between methods doesn't show that they're right.", "quantities": [{"quantity": "the threshold at 0 K of dissociative attachment, with the electron on what is lost, in eV", "methods_and_checks": ["A threshold is the least energy that an electron has to bring for the parts at rest, with no barrier or resonance calculated, and a negative one means that the step gives out energy. Single points in PySCF, in a triple-zeta basis with diffuse functions (quadruple zeta for CCSD(T)), on ωB97X-D3(BJ) structures, with a shared spin–orbit shift and, unless the value is vertical, zero-point energy. A member may never have been made. Each ion has the lowest form that any start reached. Other isomers weren't searched for, and may lie lower. Thresholds of attachment aren't checked against measurements."], "members": [{"member": "e⁻ + RuOF3 → RuOF2 + F⁻ (X = F)", "ωB97M-V": -0.41, "PBE0-D3(BJ)": -0.15, "r²SCAN-D4": 0.19, "B2GP-PLYP-D3(BJ)": -0.42, "CCSD(T)": -0.46}, {"member": "e⁻ + RuOCl3 → RuOCl2 + Cl⁻ (X = Cl)", "note": "The methods disagree on the spin of RuOCl2: the triplet is lower in r²SCAN-D4, by up to 0.03 eV. The relaxed RuOCl2 is taken as the singlet in every method. In the reference determinant of CCSD(T), RuOCl2 is a mixture of spins (⟨S²⟩ is 0.45, against 0.00 for a pure singlet), which makes CCSD(T) less sure.", "ωB97M-V": -1.44, "PBE0-D3(BJ)": -1.12, "r²SCAN-D4": -0.88, "B2GP-PLYP-D3(BJ)": -1.21, "CCSD(T)": -1.31}, {"member": "e⁻ + RuOBr3 → RuOBr2 + Br⁻ (X = Br)", "note": "The methods disagree on the spin of RuOBr2: the triplet is lower in r²SCAN-D4, by up to 0.03 eV. The relaxed RuOBr2 is taken as the singlet in every method. In the reference determinant of CCSD(T), RuOBr2 is a mixture of spins (⟨S²⟩ is 0.43, against 0.00 for a pure singlet), which makes CCSD(T) less sure.", "ωB97M-V": -1.57, "PBE0-D3(BJ)": -1.25, "r²SCAN-D4": -1.02, "B2GP-PLYP-D3(BJ)": -1.22, "CCSD(T)": -1.41}], "agreement": {"margin": 0.05, "all methods": {"on_each_member's_sign": {"agree": 2, "disagree": 1}, "on_each_pair's_order": {"agree": 2, "disagree": 0, "too_close_to_tell": 1}}, "PBE0-D3(BJ) against ωB97M-V": {"on_each_member's_sign": {"agree": 3, "disagree": 0}, "on_each_pair's_order": {"agree": 3, "disagree": 0}, "mean_difference": 0.3, "mean_absolute_difference_as_percent_of_the_mean_size": 26.3, "mean_absolute_difference_in_changes_between_members_as_percent_of_their_mean_size": 5.2}, "r²SCAN-D4 against ωB97M-V": {"on_each_member's_sign": {"agree": 2, "disagree": 1}, "on_each_pair's_order": {"agree": 3, "disagree": 0}, "mean_difference": 0.57, "mean_absolute_difference_as_percent_of_the_mean_size": 50.0, "mean_absolute_difference_in_changes_between_members_as_percent_of_their_mean_size": 4.3}, "B2GP-PLYP-D3(BJ) against ωB97M-V": {"on_each_member's_sign": {"agree": 3, "disagree": 0}, "on_each_pair's_order": {"agree": 2, "disagree": 0, "too_close_to_tell": 1}, "mean_difference": 0.19, "mean_absolute_difference_as_percent_of_the_mean_size": 17.3, "mean_absolute_difference_in_changes_between_members_as_percent_of_their_mean_size": 31.0}, "CCSD(T) against ωB97M-V": {"on_each_member's_sign": {"agree": 3, "disagree": 0}, "on_each_pair's_order": {"agree": 3, "disagree": 0}, "mean_difference": 0.08, "mean_absolute_difference_as_percent_of_the_mean_size": 9.9, "mean_absolute_difference_in_changes_between_members_as_percent_of_their_mean_size": 18.1}}}, {"quantity": "the threshold at 0 K of dissociative ionisation, in eV", "methods_and_checks": ["A threshold is the least energy that an electron has to bring for the parts at rest, with no barrier or resonance calculated, and a negative one means that the step gives out energy. Single points in PySCF, in a triple-zeta basis with diffuse functions (quadruple zeta for CCSD(T)), on ωB97X-D3(BJ) structures, with a shared spin–orbit shift and, unless the value is vertical, zero-point energy. A member may never have been made. Each ion has the lowest form that any start reached. Other isomers weren't searched for, and may lie lower. The check that follows covers only the members that are marked as within it. On 16 measured thresholds of dissociative ionisation (of halomethanes, three hydrides and three carbonyls), ωB97M-V is off by a mean of 0.25 eV (2.1%), which passes the limit of 3% that was set beforehand, as do its trends."], "members": [{"member": "e⁻ + RuOF3 → RuOF2⁺ + F + 2 e⁻ (X = F)", "note": "The methods disagree on the spin of RuOF2⁺: the doublet is lower in ωB97M-V, by up to 0.04 eV. The relaxed RuOF2⁺ is taken as the quartet in every method.", "ωB97M-V": 13.8, "PBE0-D3(BJ)": 13.57, "r²SCAN-D4": 13.66, "B2GP-PLYP-D3(BJ)": 13.78, "CCSD(T)": 13.67}, {"member": "e⁻ + RuOCl3 → RuOCl2⁺ + Cl + 2 e⁻ (X = Cl)", "note": "In the reference determinant of B2GP-PLYP-D3(BJ), RuOCl2⁺ is a mixture of spins (⟨S²⟩ is 0.97, against 0.75 for a pure doublet), which makes B2GP-PLYP-D3(BJ) less sure.", "ωB97M-V": 12.14, "PBE0-D3(BJ)": 12.15, "r²SCAN-D4": 12.16, "B2GP-PLYP-D3(BJ)": 12.27, "CCSD(T)": 11.99}, {"member": "e⁻ + RuOBr3 → RuOBr2⁺ + Br + 2 e⁻ (X = Br)", "note": "In the reference determinant of B2GP-PLYP-D3(BJ), RuOBr2⁺ is a mixture of spins (⟨S²⟩ is 0.93, against 0.75 for a pure doublet), which makes B2GP-PLYP-D3(BJ) less sure.", "ωB97M-V": 11.28, "PBE0-D3(BJ)": 11.36, "r²SCAN-D4": 11.37, "B2GP-PLYP-D3(BJ)": 11.42, "CCSD(T)": 11.2}], "agreement": {"margin": 0.05, "all methods": {"on_each_member's_sign": {"agree": 3, "disagree": 0}, "on_each_pair's_order": {"agree": 3, "disagree": 0}}, "PBE0-D3(BJ) against ωB97M-V": {"on_each_member's_sign": {"agree": 3, "disagree": 0}, "on_each_pair's_order": {"agree": 3, "disagree": 0}, "mean_difference": -0.0467, "mean_absolute_difference_as_percent_of_the_mean_size": 0.9, "mean_absolute_difference_in_changes_between_members_as_percent_of_their_mean_size": 12.3}, "r²SCAN-D4 against ωB97M-V": {"on_each_member's_sign": {"agree": 3, "disagree": 0}, "on_each_pair's_order": {"agree": 3, "disagree": 0}, "mean_difference": -0.01, "mean_absolute_difference_as_percent_of_the_mean_size": 0.7, "mean_absolute_difference_in_changes_between_members_as_percent_of_their_mean_size": 9.1}, "B2GP-PLYP-D3(BJ) against ωB97M-V": {"on_each_member's_sign": {"agree": 3, "disagree": 0}, "on_each_pair's_order": {"agree": 3, "disagree": 0}, "mean_difference": 0.0833, "mean_absolute_difference_as_percent_of_the_mean_size": 0.8, "mean_absolute_difference_in_changes_between_members_as_percent_of_their_mean_size": 6.3}, "CCSD(T) against ωB97M-V": {"on_each_member's_sign": {"agree": 3, "disagree": 0}, "on_each_pair's_order": {"agree": 3, "disagree": 0}, "mean_difference": -0.12, "mean_absolute_difference_as_percent_of_the_mean_size": 1.0, "mean_absolute_difference_in_changes_between_members_as_percent_of_their_mean_size": 2.8}}}, {"quantity": "the threshold at 0 K of dissociative attachment, with the electron on what remains, in eV", "methods_and_checks": ["A threshold is the least energy that an electron has to bring for the parts at rest, with no barrier or resonance calculated, and a negative one means that the step gives out energy. Single points in PySCF, in a triple-zeta basis with diffuse functions (quadruple zeta for CCSD(T)), on ωB97X-D3(BJ) structures, with a shared spin–orbit shift and, unless the value is vertical, zero-point energy. A member may never have been made. Each ion has the lowest form that any start reached. Other isomers weren't searched for, and may lie lower. Thresholds of attachment aren't checked against measurements."], "members": [{"member": "e⁻ + RuOF3 → RuOF2⁻ + F (X = F)", "note": "In the reference determinant of B2GP-PLYP-D3(BJ), RuOF2⁻ is a mixture of spins (⟨S²⟩ is 0.98, against 0.75 for a pure doublet), which makes B2GP-PLYP-D3(BJ) less sure.", "ωB97M-V": 0.29, "PBE0-D3(BJ)": 0.5, "r²SCAN-D4": 1.03, "B2GP-PLYP-D3(BJ)": 0.57, "CCSD(T)": 0.36}, {"member": "e⁻ + RuOCl3 → RuOCl2⁻ + Cl (X = Cl)", "ωB97M-V": -0.96, "PBE0-D3(BJ)": -0.55, "r²SCAN-D4": -0.09, "B2GP-PLYP-D3(BJ)": -0.47, "CCSD(T)": -0.76}, {"member": "e⁻ + RuOBr3 → RuOBr2⁻ + Br (X = Br)", "ωB97M-V": -1.52, "PBE0-D3(BJ)": -0.98, "r²SCAN-D4": -0.51, "B2GP-PLYP-D3(BJ)": -0.77, "CCSD(T)": -1.19}], "agreement": {"margin": 0.05, "all methods": {"on_each_member's_sign": {"agree": 3, "disagree": 0}, "on_each_pair's_order": {"agree": 3, "disagree": 0}}, "PBE0-D3(BJ) against ωB97M-V": {"on_each_member's_sign": {"agree": 3, "disagree": 0}, "on_each_pair's_order": {"agree": 3, "disagree": 0}, "mean_difference": 0.387, "mean_absolute_difference_as_percent_of_the_mean_size": 41.9, "mean_absolute_difference_in_changes_between_members_as_percent_of_their_mean_size": 18.2}, "r²SCAN-D4 against ωB97M-V": {"on_each_member's_sign": {"agree": 3, "disagree": 0}, "on_each_pair's_order": {"agree": 3, "disagree": 0}, "mean_difference": 0.873, "mean_absolute_difference_as_percent_of_the_mean_size": 94.6, "mean_absolute_difference_in_changes_between_members_as_percent_of_their_mean_size": 14.9}, "B2GP-PLYP-D3(BJ) against ωB97M-V": {"on_each_member's_sign": {"agree": 3, "disagree": 0}, "on_each_pair's_order": {"agree": 3, "disagree": 0}, "mean_difference": 0.507, "mean_absolute_difference_as_percent_of_the_mean_size": 54.9, "mean_absolute_difference_in_changes_between_members_as_percent_of_their_mean_size": 26.0}, "CCSD(T) against ωB97M-V": {"on_each_member's_sign": {"agree": 3, "disagree": 0}, "on_each_pair's_order": {"agree": 3, "disagree": 0}, "mean_difference": 0.2, "mean_absolute_difference_as_percent_of_the_mean_size": 21.7, "mean_absolute_difference_in_changes_between_members_as_percent_of_their_mean_size": 14.4}}}]}